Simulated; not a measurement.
{"material": "amorphous Hf₅₈Ta₃₀Si₁₂ oxide", "nominal_atomic_percent": {"Hf": 18.41, "O": 68.25, "Si": 3.81, "Ta": 9.52}, "how_its_cells_were_made": "The learned potential PET-MAD-S 1.6 cooled 6 melts of about 104 atoms (starting temperature 3900 to 4500 K) at 87 to 99 K/ps, with its pressure corrected to DFT's, to 45% of their starting temperature, and then to 300 K in a few ps. VASP, in r²SCAN+rVV10 without spin, then relaxed each glass's atoms and volume at 0 K. Springs kept the hot anions from pairing. So fast a quench leaves more disorder than a real glass has, and the composition may really crystallise or unmix.", "cell": "Number 4 of 6. One cell's values scatter about the glass's.", "atoms_in_the_cell": {"Hf": 19, "O": 71, "Si": 4, "Ta": 10}, "structure": {"method": "A learned potential's quench, last relaxed in r²SCAN+rVV10 by our DFT code.", "cubic_cell_side_angstrom": 11.131, "positions_angstrom": {"Hf": [[5.34, 5.63, 8.31], [2.31, 6.74, 9.18], [4.91, 5.31, 2.45], [3.84, 3.69, 5.01], [4.46, 2.26, 1.5], [1.36, 5.46, 6.25], [8.19, 7.24, 10.64], [7.33, 2.67, 3.22], [1.06, 4.95, 2.9], [0.24, 9.83, 4.41], [6.43, 5.91, 5.1], [9.76, 7.36, 5.59], [2.61, 10.01, 10.0], [7.75, 8.03, 3.15], [9.17, 0.97, 6.31], [9.47, 4.01, 7.0], [6.58, 4.22, 10.83], [2.93, 7.42, 3.59], [0.75, 2.04, 4.39]], "O": [[4.19, 5.82, 4.43], [6.16, 1.29, 7.93], [2.69, 5.78, 2.22], [3.72, 2.25, 8.51], [5.53, 1.4, 3.14], [3.45, 4.9, 8.93], [5.11, 4.43, 6.55], [2.83, 1.69, 4.65], [10.49, 5.54, 6.08], [6.03, 4.1, 4.17], [6.59, 9.23, 7.74], [5.49, 0.81, 0.47], [10.39, 3.99, 0.43], [7.71, 10.85, 10.98], [8.14, 1.5, 1.75], [4.25, 11.11, 9.55], [10.47, 5.76, 2.27], [6.7, 9.74, 2.45], [2.82, 1.18, 1.35], [7.6, 4.63, 6.46], [8.47, 7.85, 1.35], [9.58, 8.8, 4.1], [1.42, 3.17, 9.42], [8.8, 3.89, 2.82], [3.79, 3.56, 2.92], [3.58, 8.41, 5.25], [8.31, 2.43, 7.49], [0.48, 3.02, 2.79], [0.78, 5.6, 8.26], [1.46, 10.05, 0.51], [6.49, 6.4, 2.99], [1.38, 0.43, 9.57], [1.72, 4.05, 4.7], [5.11, 5.73, 0.43], [5.01, 2.13, 5.71], [2.66, 7.96, 10.82], [10.43, 2.82, 5.76], [1.61, 8.94, 3.12], [6.08, 3.7, 8.73], [6.39, 8.2, 4.84], [1.29, 6.45, 4.37], [10.18, 3.59, 8.83], [10.66, 1.09, 7.75], [8.56, 8.77, 9.45], [7.33, 2.31, 10.48], [2.56, 6.88, 7.01], [4.35, 7.53, 2.13], [7.61, 1.94, 5.17], [1.48, 5.69, 10.72], [4.21, 9.65, 0.55], [8.16, 5.2, 0.63], [1.69, 8.76, 8.6], [0.92, 0.28, 3.12], [10.43, 0.44, 4.86], [8.68, 7.74, 7.11], [3.89, 9.44, 7.51], [8.8, 10.36, 7.13], [6.14, 3.63, 1.67], [1.75, 10.44, 5.73], [9.81, 1.28, 10.65], [5.63, 6.9, 6.8], [3.78, 10.46, 3.25], [0.4, 8.37, 5.94], [6.9, 5.94, 9.6], [9.89, 6.35, 10.01], [4.39, 7.13, 9.35], [5.45, 10.61, 5.55], [4.69, 3.07, 10.8], [8.34, 6.5, 4.55], [2.41, 3.78, 6.91], [6.25, 8.38, 11.01]], "Si": [[2.74, 3.5, 8.49], [9.43, 4.71, 1.59], [8.29, 1.23, 0.16], [8.21, 9.08, 7.92]], "Ta": [[5.2, 1.57, 9.53], [2.26, 8.9, 6.69], [6.18, 10.15, 0.75], [2.25, 10.66, 2.04], [6.47, 2.86, 6.83], [4.47, 7.61, 0.2], [11.07, 4.95, 10.02], [0.03, 1.67, 9.37], [4.46, 0.6, 4.48], [5.39, 8.84, 6.35]]}}, "density": {"method": "The volume that VASP's r²SCAN+rVV10 gave after the learned potential's quench.", "known_error": "It was 4% from the measured density (root mean square) in 45 oxide glasses and dense films.", "g_per_cm3": 7.76}, "thermal_conductivity": {"method": "Calculated by the harmonic theory of Allen and Feldman, in r²SCAN+rVV10 without spin, by our plane-wave PAW DFT code. That relaxed the cell's atoms again at its volume, to 0.003 eV/Å, and found its force constants by perturbation theory, at 500 eV and Γ. They were interpolated to 4×4×4 wavevectors, with the long-ranged forces of the Born charges. A mode's diffusivity sums its couplings to the others by the heat flux, and we gave that sum's delta function a Gaussian's standard deviation of 1.2 meV, which is four spacings of the lower half of the modes. The modes have Bose–Einstein statistics, and the structure is frozen at every temperature. Anharmonicity, the long free paths of sound waves, any electrons' heat and a film's interfaces are left out.", "known_error": "It usually reads low, and it failed its check on films. For about 55 bulk oxide glasses at room temperature, it gave a median 0.8 of the measured value, and 0.65 to 1.1 for eight in ten. About a quarter of those were measured as diffusivities, which we multiplied by our own heat capacities. For 19 oxide and nitride films the median was 0.8 too, but that range was 0.5 to 1.6, and it predicted the changes between one laboratory's films no better than assuming none. In–Zn and In–Ga–Zn oxides read 0.45 to 0.75, and no oxide of Hf or Zr could be checked. Other temperatures are nearly unchecked, and the cold values can be much lower still, as Si₃N₄'s was at 100 K.", "at_300_k_w_per_m_k": 0.642, "along_x_y_and_z_at_300_k_w_per_m_k": [0.617, 0.643, 0.665], "by_temperature_w_per_m_k": {"100 K": 0.317, "150 K": 0.434, "200 K": 0.524, "250 K": 0.592, "300 K": 0.642, "400 K": 0.707, "500 K": 0.744, "600 K": 0.767}}, "dielectric_response": {"method": "Perturbation theory in r²SCAN+rVV10 by our DFT code, on a shifted 2×2×2 mesh, with the ions' part from the harmonic modes at Γ. One soft mode can dominate that part in a cell.", "known_error": "These weren't themselves checked against measurements. In 356 oxide cells both constants were a median 2% above those of a method in VASP, whose static constant erred by about 25% against measured oxides. That one was 1.6 to 1.8 times too high for five of nine films with much La or Zr, and only 0.4 to 0.6 of the four highest measured constants, those of Nb₂O₅, SrTa₂O₆, LaLuO₃ and a bismuth borate.", "electronic_dielectric_constant": 3.93, "static_dielectric_constant": 13.7, "mean_born_charges_e": {"Hf": 4.88, "O": -2.33, "Si": 3.91, "Ta": 5.68}}, "run_times": ["r²SCAN+rVV10 relaxation, perturbation theory with a field and Allen–Feldman sums in our DFT code (104 atoms): 770 s on 16 vCPUs (AMD EPYC)."]}